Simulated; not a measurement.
{"formula": "K3Na3PbCl8", "space_group": "R-3m", "property": "electric field gradients and quadrupole couplings", "method": {"name": "r²SCAN+rVV10", "program": "dft", "known_error": "In our tests on 74 crystals, 83 quadrupole couplings of various elements lay typically 10% from the measured ones, and within 25% four times in five, though small ones can be far off."}, "notes": ["The gradients are for atoms at rest. Vzz is the tensor's principal value of largest size. A coupling is the size of eQVzz/h, for the isotope's tabulated quadrupole moment Q (Stone, IAEA, INDC(NDS)-0833, 2021). A site's number counts its element's sites in the structure's order.", "Spin–orbit coupling is left out, which can move the gradients at and beside Pb. In our tests it moved some heavy elements' by next to nothing, and Bi's in Bi₂Se₃ by over half.", "We haven't compared a gradient at Pb with measurement, so the known error doesn't cover it.", "The remaining notes are on the crystal's structure and ground state.", "Without spin–orbit coupling, the gap in r²SCAN+rVV10 of a halide of Tl or Pb is typically about 10% too narrow.", "With spin–orbit coupling a gap in r²SCAN+rVV10 is usually too narrow, so it needn't be nearer the real one than the gap without."], "values": {"sites": {"K": {"Vzz_1e21_V_per_m2": -1.12, "asymmetry": 0.77, "isotope": "39K", "quadrupole_coupling_size_MHz": 1.63, "highest_NQR_line_MHz": 0.892}, "Na": {"Vzz_1e21_V_per_m2": -0.13, "asymmetry": 0.44, "isotope": "23Na", "quadrupole_coupling_size_MHz": 0.326, "highest_NQR_line_MHz": 0.168}, "Pb": {"Vzz_1e21_V_per_m2": 2.36, "asymmetry": 0.0}, "Cl1": {"Vzz_1e21_V_per_m2": 0.29, "asymmetry": 0.0, "Vzz_axis": "along c", "isotope": "35Cl", "quadrupole_coupling_size_MHz": 0.568, "highest_NQR_line_MHz": 0.284}, "Cl2": {"Vzz_1e21_V_per_m2": 2.55, "asymmetry": 0.16, "Vzz_axis": "towards a neighbouring Pb", "isotope": "35Cl", "quadrupole_coupling_size_MHz": 5.04, "highest_NQR_line_MHz": 2.53}}}, "structure": {"cell": {"a": 8.216, "c": 21.304}, "sites": [["K", "9d", 0.5, 0, 0.5], ["Na", "9e", 0.5, 0, 0], ["Pb", "3a", 0, 0, 0], ["Cl", "6c", 0, 0, 0.2598], ["Cl", "18h", 0.1689, 0.8311, 0.0743]], "relaxed_in": "r²SCAN+rVV10", "starting_structure": "a calculated one from the Alexandria database"}, "ground_state": {"method": "r²SCAN+rVV10", "program": "dft", "energy_above_hull_meV_per_atom": 37, "magnetic_order": "none"}, "notes_on_the_results": {"notes": ["By Löwdin's projections, Cl1's p orbital along the axis of Vzz holds 1.93 electrons, and the two across it 1.93 each on average; Cl2's p orbital along the axis of Vzz holds 1.83 electrons, and the two across it 1.92 each on average. These counts move charge from anions to cations, so they compare only between sites with like neighbours, and to about 0.03 electron. In our tests an imbalance of under 0.2 electron followed the gradient poorly."]}, "run_times": {"this_property": ["r²SCAN+rVV10 single point with electric field gradients (15 atoms, 98 k-points): 27 s on 4 vCPUs (Intel Xeon).", "r²SCAN+rVV10 single point (15 atoms, 98 k-points): 23 s on 4 vCPUs (Intel Xeon).", "Together these used 3.3 vCPU-minutes."]}}